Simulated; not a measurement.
{"material": "amorphous Ba₂La₂O₅ on GaN", "family": "amorphous insulators on GaN and silicon carbide", "design": {"channel": "GaN", "host": "Ba", "guest": "La", "share": 0.5, "nitrogen": 0}, "what": "one periodic stack of amorphous Ba₂La₂O₅ and GaN(0001), with two interfaces", "formula": "Ba20Ga120La20H18N120O59", "method": "Quenched from the melt with the learned potential PET-MAD, and partly relaxed in r²SCAN with the channel's inner planes held. The barriers use this stack's line-up, HSE06 edges for the channel, and dielectric-dependent PBE0 edges for the vibrating glass. The channel is two mirrored halves, whose backs are capped with hydrogen and face each other across a gap.", "check_against_measurements": {"summary": "Barriers for holes were compared with 18 photoemission values from three groups, mostly of simple oxides on GaN. A change of insulator within one group's values was 0.63 eV off, against 1.03 eV for predicting no change, but among the metal oxides alone it was hardly better than predicting no change. Barriers for electrons failed the same check (1.6 eV off, no better than no change), and oxynitrides, the interface's own dipole and the other properties are unchecked.", "properties": {"barrier for holes": {"bar": "missed, with an error in a change of 0.63 eV, where 0.5 was allowed and predicting no change gives 1.03", "least_change_taken_as_resolved": "0.65 eV"}}, "failed": {"barrier for electrons": "an error in a change of 1.63 eV, against a bar of 0.50 and 1.60 for predicting no change"}}, "known_limit": "Against 12 measured cases on GaN and SiC, ten of this method's conduction edges were within about 0.8 eV, as often high as low. MgO's was about 3 eV too low, and that of an oxide of Al and Ti 1.5 eV too high. So a change in the barrier for electrons between insulators was no better than predicting none.", "caveats": ["By our own rule, a cell is partly crystallised if its cations' strongest Bragg peak is over half a perfect crystal's. Glassy ones have 0.15 to 0.4 of it, and some lie between.", "The hybrid's gaps of these glasses can miss those of real films by about 2 eV either way. Silica's is 9.9 eV against a measured 8.9 (Afanas'ev and Stesmans, 2000), and MgO's barriers on GaN are 2.3 eV for holes and 0.1 for electrons, against a measured 1.2 and 2.8 (Supardan and colleagues, 2019)."], "against_photoemission": "This very pair wasn't compared. In the check's La₂O₃ on GaN, the barrier for holes is 0.97 eV below one group's measured value. This design may miss by another amount.", "quench_ps": 13.8, "partly_crystallised": false, "strongest_bragg_peak_of_the_cations": 0.299, "barriers_ev": {"electrons": 0.631, "holes": 0.46}, "r2scan_gap_at_one_k_point_ev": 2.241, "largest_force_left_ev_angstrom": 0.235, "structure_from_learned_potential": {"lattice_angstrom": [[9.567, 5.524, 0.0], [-9.567, 5.524, 0.0], [0.0, 0.0, 50.485]], "sites_fractional": [["Ga", 0.9756, 0.4823, 0.5544], ["Ga", 0.1548, 0.8146, 0.557], ["Ga", 0.0046, 0.0006, 0.5569], ["Ga", 0.1622, 0.3301, 0.5579], ["Ga", 0.3356, 0.6602, 0.5568], ["Ga", 0.3374, 0.1699, 0.5575], ["Ga", 0.5194, 0.4991, 0.5569], ["Ga", 0.6647, 0.8333, 0.5591], ["Ga", 0.4934, 0.9954, 0.5578], ["Ga", 0.6841, 0.3441, 0.5573], ["Ga", 0.8311, 0.6706, 0.5452], ["Ga", 0.8302, 0.1642, 0.5493], ["N", 0.158, 0.6492, 0.5443], ["N", 0.3238, 0.9913, 0.5451], ["N", 0.1686, 0.168, 0.5438], ["N", 0.34, 0.493, 0.5452], ["N", 0.4995, 0.8325, 0.544], ["N", 0.5089, 0.3284, 0.5434], ["N", 0.6656, 0.6738, 0.5417], ["N", 0.8333, 0.9973, 0.5441], ["N", 0.6623, 0.1646, 0.5438], ["N", 0.8306, 0.5054, 0.5392], ["N", 0.002, 0.8346, 0.5418], ["N", 0.9979, 0.3298, 0.5419], ["Ga", 0.1664, 0.6648, 0.505], ["Ga", 0.3322, 0.9993, 0.5056], ["Ga", 0.1678, 0.1677, 0.5051], ["Ga", 0.3342, 0.4986, 0.5056], ["Ga", 0.5, 0.8335, 0.5052], ["Ga", 0.5008, 0.3324, 0.5049], ["Ga", 0.6628, 0.6673, 0.503], ["Ga", 0.8331, 0.9973, 0.5043], ["Ga", 0.6636, 0.1661, 0.5042], ["Ga", 0.8327, 0.4983, 0.5016], ["Ga", 0.0037, 0.8365, 0.5031], ["Ga", 0.0021, 0.3341, 0.5033], ["N", 0.0, 0.5, 0.4916], ["N", 0.1667, 0.8333, 0.4916], ["N", 0.0, 0.0, 0.4916], ["N", 0.1667, 0.3333, 0.4916], ["N", 0.3333, 0.6667, 0.4916], ["N", 0.3333, 0.1667, 0.4916], ["N", 0.5, 0.5, 0.4916], ["N", 0.6667, 0.8333, 0.4916], ["N", 0.5, 0.0, 0.4916], ["N", 0.6667, 0.3333, 0.4916], ["N", 0.8333, 0.6667, 0.4916], ["N", 0.8333, 0.1667, 0.4916], ["Ga", 0.0, 0.5, 0.4529], ["Ga", 0.1667, 0.8333, 0.4529], ["Ga", 0.0, 0.0, 0.4529], ["Ga", 0.1667, 0.3333, 0.4529], ["Ga", 0.3333, 0.6667, 0.4529], ["Ga", 0.3333, 0.1667, 0.4529], ["Ga", 0.5, 0.5, 0.4529], ["Ga", 0.6667, 0.8333, 0.4529], ["Ga", 0.5, 0.0, 0.4529], ["Ga", 0.6667, 0.3333, 0.4529], ["Ga", 0.8333, 0.6667, 0.4529], ["Ga", 0.8333, 0.1667, 0.4529], ["N", 0.1667, 0.6667, 0.4402], ["N", 0.3333, 1.0, 0.4402], ["N", 0.1667, 0.1667, 0.4402], ["N", 0.3333, 0.5, 0.4402], ["N", 0.5, 0.8333, 0.4402], ["N", 0.5, 0.3333, 0.4402], ["N", 0.6667, 0.6667, 0.4402], ["N", 0.8333, 1.0, 0.4402], ["N", 0.6667, 0.1667, 0.4402], ["N", 0.8333, 0.5, 0.4402], ["N", 0.0, 0.8333, 0.4402], ["N", 1.0, 0.3333, 0.4402], ["Ga", 0.1667, 0.6667, 0.4014], ["Ga", 0.3333, 1.0, 0.4014], ["Ga", 0.1667, 0.1667, 0.4014], ["Ga", 0.3333, 0.5, 0.4014], ["Ga", 0.5, 0.8333, 0.4014], ["Ga", 0.5, 0.3333, 0.4014], ["Ga", 0.6667, 0.6667, 0.4014], ["Ga", 0.8333, 1.0, 0.4014], ["Ga", 0.6667, 0.1667, 0.4014], ["Ga", 0.8333, 0.5, 0.4014], ["Ga", 0.0, 0.8333, 0.4014], ["Ga", 1.0, 0.3333, 0.4014], ["N", 0.0, 0.5, 0.3887], ["N", 0.1667, 0.8333, 0.3887], ["N", 0.0, 0.0, 0.3887], ["N", 0.1667, 0.3333, 0.3887], ["N", 0.3333, 0.6667, 0.3887], ["N", 0.3333, 0.1667, 0.3887], ["N", 0.5, 0.5, 0.3887], ["N", 0.6667, 0.8333, 0.3887], ["N", 0.5, 0.0, 0.3887], ["N", 0.6667, 0.3333, 0.3887], ["N", 0.8333, 0.6667, 0.3887], ["N", 0.8333, 0.1667, 0.3887], ["Ga", 0.0, 0.5, 0.35], ["Ga", 0.1667, 0.8333, 0.35], ["Ga", 0.0, 0.0, 0.35], ["Ga", 0.1667, 0.3333, 0.35], ["Ga", 0.3333, 0.6667, 0.35], ["Ga", 0.3333, 0.1667, 0.35], ["Ga", 0.5, 0.5, 0.35], ["Ga", 0.6667, 0.8333, 0.35], ["Ga", 0.5, 0.0, 0.35], ["Ga", 0.6667, 0.3333, 0.35], ["Ga", 0.8333, 0.6667, 0.35], ["Ga", 0.8333, 0.1667, 0.35], ["N", 0.1667, 0.6667, 0.3373], ["N", 0.3333, 1.0, 0.3373], ["N", 0.1667, 0.1667, 0.3373], ["N", 0.3333, 0.5, 0.3373], ["N", 0.5, 0.8333, 0.3373], ["N", 0.5, 0.3333, 0.3373], ["N", 0.6667, 0.6667, 0.3373], ["N", 0.8333, 1.0, 0.3373], ["N", 0.6667, 0.1667, 0.3373], ["N", 0.8333, 0.5, 0.3373], ["N", 0.0, 0.8333, 0.3373], ["N", 1.0, 0.3333, 0.3373], ["H", 0.3333, 1.0, 0.3171], ["H", 0.1667, 0.1667, 0.3171], ["H", 0.3333, 0.5, 0.3171], ["H", 0.5, 0.8333, 0.3171], ["H", 0.6667, 0.6667, 0.3171], ["H", 0.6667, 0.1667, 0.3171], ["H", 0.8333, 0.5, 0.3171], ["H", 0.0, 0.8333, 0.3171], ["H", 1.0, 0.3333, 0.3171], ["Ga", 0.9883, 0.4836, 0.0002], ["Ga", 0.1628, 0.832, 0.999], ["Ga", 0.0043, 0.0092, 0.9995], ["Ga", 0.1673, 0.3297, 0.0113], ["Ga", 0.3151, 0.6549, 0.9994], ["Ga", 0.3374, 0.168, 0.9996], ["Ga", 0.5001, 0.5026, 0.9978], ["Ga", 0.6684, 0.8305, 0.9994], ["Ga", 0.4981, 0.995, 0.9974], ["Ga", 0.6631, 0.3359, 0.9989], ["Ga", 0.8371, 0.6686, 0.9976], ["Ga", 0.8327, 0.1645, 0.0073], ["N", 0.1535, 0.6589, 0.0126], ["N", 0.3348, 0.9979, 0.0119], ["N", 0.1712, 0.1651, 0.0148], ["N", 0.3331, 0.4999, 0.0133], ["N", 0.4937, 0.8248, 0.0106], ["N", 0.4992, 0.3368, 0.0125], ["N", 0.6682, 0.6652, 0.0119], ["N", 0.8314, 0.9973, 0.0136], ["N", 0.6645, 0.1655, 0.0116], ["N", 0.8303, 0.4989, 0.0124], ["N", 0.9992, 0.8386, 0.0117], ["N", 0.9994, 0.3281, 0.0158], ["Ga", 0.165, 0.6663, 0.0511], ["Ga", 0.3334, 0.9992, 0.0507], ["Ga", 0.1674, 0.1627, 0.0532], ["Ga", 0.3379, 0.5041, 0.0525], ["Ga", 0.4995, 0.8327, 0.0503], ["Ga", 0.4998, 0.3343, 0.0509], ["Ga", 0.6676, 0.6661, 0.0506], ["Ga", 0.8331, 0.9974, 0.0524], ["Ga", 0.6636, 0.1665, 0.0517], ["Ga", 0.8325, 0.5006, 0.0509], ["Ga", 0.9996, 0.8329, 0.0506], ["Ga", 0.9988, 0.3345, 0.0544], ["N", 0.0, 0.5, 0.0641], ["N", 0.1667, 0.8333, 0.0641], ["N", 0.0, 0.0, 0.0641], ["N", 0.1667, 0.3333, 0.0641], ["N", 0.3333, 0.6667, 0.0641], ["N", 0.3333, 0.1667, 0.0641], ["N", 0.5, 0.5, 0.0641], ["N", 0.6667, 0.8333, 0.0641], ["N", 0.5, 0.0, 0.0641], ["N", 0.6667, 0.3333, 0.0641], ["N", 0.8333, 0.6667, 0.0641], ["N", 0.8333, 0.1667, 0.0641], ["Ga", 0.0, 0.5, 0.1029], ["Ga", 0.1667, 0.8333, 0.1029], ["Ga", 0.0, 0.0, 0.1029], ["Ga", 0.1667, 0.3333, 0.1029], ["Ga", 0.3333, 0.6667, 0.1029], ["Ga", 0.3333, 0.1667, 0.1029], ["Ga", 0.5, 0.5, 0.1029], ["Ga", 0.6667, 0.8333, 0.1029], ["Ga", 0.5, 0.0, 0.1029], ["Ga", 0.6667, 0.3333, 0.1029], ["Ga", 0.8333, 0.6667, 0.1029], ["Ga", 0.8333, 0.1667, 0.1029], ["N", 0.1667, 0.6667, 0.1156], ["N", 0.3333, 1.0, 0.1156], ["N", 0.1667, 0.1667, 0.1156], ["N", 0.3333, 0.5, 0.1156], ["N", 0.5, 0.8333, 0.1156], ["N", 0.5, 0.3333, 0.1156], ["N", 0.6667, 0.6667, 0.1156], ["N", 0.8333, 1.0, 0.1156], ["N", 0.6667, 0.1667, 0.1156], ["N", 0.8333, 0.5, 0.1156], ["N", 0.0, 0.8333, 0.1156], ["N", 1.0, 0.3333, 0.1156], ["Ga", 0.1667, 0.6667, 0.1543], ["Ga", 0.3333, 1.0, 0.1543], ["Ga", 0.1667, 0.1667, 0.1543], ["Ga", 0.3333, 0.5, 0.1543], ["Ga", 0.5, 0.8333, 0.1543], ["Ga", 0.5, 0.3333, 0.1543], ["Ga", 0.6667, 0.6667, 0.1543], ["Ga", 0.8333, 1.0, 0.1543], ["Ga", 0.6667, 0.1667, 0.1543], ["Ga", 0.8333, 0.5, 0.1543], ["Ga", 0.0, 0.8333, 0.1543], ["Ga", 1.0, 0.3333, 0.1543], ["N", 0.0, 0.5, 0.167], ["N", 0.1667, 0.8333, 0.167], ["N", 0.0, 0.0, 0.167], ["N", 0.1667, 0.3333, 0.167], ["N", 0.3333, 0.6667, 0.167], ["N", 0.3333, 0.1667, 0.167], ["N", 0.5, 0.5, 0.167], ["N", 0.6667, 0.8333, 0.167], ["N", 0.5, 0.0, 0.167], ["N", 0.6667, 0.3333, 0.167], ["N", 0.8333, 0.6667, 0.167], ["N", 0.8333, 0.1667, 0.167], ["Ga", 0.0, 0.5, 0.2058], ["Ga", 0.1667, 0.8333, 0.2058], ["Ga", 0.0, 0.0, 0.2058], ["Ga", 0.1667, 0.3333, 0.2058], ["Ga", 0.3333, 0.6667, 0.2058], ["Ga", 0.3333, 0.1667, 0.2058], ["Ga", 0.5, 0.5, 0.2058], ["Ga", 0.6667, 0.8333, 0.2058], ["Ga", 0.5, 0.0, 0.2058], ["Ga", 0.6667, 0.3333, 0.2058], ["Ga", 0.8333, 0.6667, 0.2058], ["Ga", 0.8333, 0.1667, 0.2058], ["N", 0.1667, 0.6667, 0.2185], ["N", 0.3333, 1.0, 0.2185], ["N", 0.1667, 0.1667, 0.2185], ["N", 0.3333, 0.5, 0.2185], ["N", 0.5, 0.8333, 0.2185], ["N", 0.5, 0.3333, 0.2185], ["N", 0.6667, 0.6667, 0.2185], ["N", 0.8333, 1.0, 0.2185], ["N", 0.6667, 0.1667, 0.2185], ["N", 0.8333, 0.5, 0.2185], ["N", 0.0, 0.8333, 0.2185], ["N", 1.0, 0.3333, 0.2185], ["H", 0.3333, 1.0, 0.2387], ["H", 0.1667, 0.1667, 0.2387], ["H", 0.3333, 0.5, 0.2387], ["H", 0.5, 0.8333, 0.2387], ["H", 0.6667, 0.6667, 0.2387], ["H", 0.6667, 0.1667, 0.2387], ["H", 0.8333, 0.5, 0.2387], ["H", 0.0, 0.8333, 0.2387], ["H", 1.0, 0.3333, 0.2387], ["O", 0.5569, 0.4369, 0.8916], ["O", 0.5153, 0.4851, 0.7071], ["Ba", 0.9941, 0.3889, 0.8214], ["O", 0.6912, 0.8443, 0.9631], ["Ba", 0.6271, 0.6727, 0.8706], ["O", 0.1656, 0.3279, 0.7306], ["La", 0.8824, 0.9128, 0.9354], ["O", 0.3989, 0.7191, 0.8418], ["O", 0.8495, 0.9647, 0.6985], ["O", 0.5336, 0.6277, 0.76], ["O", 0.8333, 0.6908, 0.7256], ["O", 0.8753, 0.1926, 0.8544], ["La", 0.9523, 0.8324, 0.6841], ["O", 0.3498, 0.1919, 0.5937], ["O", 0.4867, 0.5201, 0.9616], ["Ba", 0.3443, 0.146, 0.6821], ["O", 0.5128, 0.8184, 0.6975], ["Ba", 0.6987, 0.2031, 0.7607], ["O", 0.5701, 0.3478, 0.7631], ["Ba", 0.4266, 0.1708, 0.8045], ["O", 0.614, 0.2269, 0.6824], ["La", 0.2194, 0.9796, 0.6147], ["La", 0.6639, 0.5062, 0.9351], ["O", 0.8355, 0.3878, 0.5834], ["O", 0.7039, 0.046, 0.6442], ["O", 0.6016, 0.5526, 0.8255], ["O", 0.6988, 0.9949, 0.7402], ["O", 0.316, 0.9397, 0.7759], ["O", 0.1242, 0.3307, 0.5935], ["Ba", 0.4295, 0.8036, 0.7561], ["O", 0.1049, 0.7644, 0.5923], ["O", 0.48, 0.7325, 0.9006], ["O", 0.0141, 0.9777, 0.767], ["La", 0.3249, 0.013, 0.9365], ["La", 0.0387, 0.2221, 0.8842], ["Ba", 0.211, 0.7578, 0.814], ["O", 0.8546, 0.3631, 0.7266], ["O", 0.3429, 0.6607, 0.5928], ["O", 0.5265, 0.1285, 0.9067], ["Ba", 0.274, 0.779, 0.683], ["La", 0.2494, 0.6131, 0.8785], ["O", 0.8393, 0.7496, 0.9014], ["La", 0.6498, 0.7374, 0.7203], ["Ba", 0.7791, 0.4333, 0.8689], ["O", 0.5106, 0.9928, 0.9608], ["Ba", 0.9745, 0.1132, 0.6276], ["O", 0.1962, 0.3931, 0.8498], ["O", 0.6724, 0.8275, 0.5954], ["O", 0.2112, 0.7718, 0.9086], ["O", 0.8369, 0.0819, 0.913], ["La", 0.7426, 0.2205, 0.9379], ["O", 0.3727, 0.9838, 0.6477], ["Ba", 0.2856, 0.4553, 0.6846], ["O", 0.0335, 0.923, 0.6439], ["La", 0.394, 0.3908, 0.7502], ["O", 0.6475, 0.3278, 0.9629], ["La", 0.0546, 0.6052, 0.9402], ["La", 0.4015, 0.2121, 0.8759], ["O", 0.8345, 0.6026, 0.6663], ["O", 0.9973, 0.6233, 0.7789], ["La", 0.7311, 0.4535, 0.7019], ["La", 0.1028, 0.8323, 0.75], ["Ba", 0.7444, 0.5963, 0.782], ["O", 0.2242, 0.0597, 0.8427], ["O", 0.3269, 0.1744, 0.964], ["Ba", 0.8297, 0.7132, 0.612], ["O", 0.3009, 0.3057, 0.793], ["O", 0.2418, 0.5724, 0.7881], ["O", 0.1249, 0.4203, 0.9083], ["O", 0.8269, 0.4341, 0.9173], ["O", 0.2976, 0.6263, 0.6478], ["La", 0.0692, 0.4785, 0.7521], ["O", 0.8512, 0.6708, 0.9611], ["Ba", 0.2246, 0.3236, 0.9465], ["La", 0.6826, 0.0484, 0.689], ["O", 0.1626, 0.8257, 0.9629], ["O", 0.0157, 0.0766, 0.9661], ["O", 0.2462, 0.2662, 0.6542], ["O", 0.0504, 0.6085, 0.8543], ["Ba", 0.0738, 0.118, 0.81], ["O", 0.9401, 0.2456, 0.777], ["O", 0.2003, 0.6891, 0.7309], ["O", 0.0078, 0.9761, 0.5921], ["O", 0.1953, 0.1082, 0.9051], ["La", 0.3825, 0.5244, 0.8162], ["O", 0.5647, 0.2021, 0.8483], ["O", 0.9472, 0.4, 0.9669], ["O", 0.1604, 0.9274, 0.7071], ["Ba", 0.6184, 0.0224, 0.8705], ["La", 0.4752, 0.7639, 0.9432], ["Ba", 0.3661, 0.4207, 0.6144], ["O", 0.268, 0.6148, 0.9638], ["Ba", 0.618, 0.2119, 0.6265], ["O", 0.6029, 0.5087, 0.5893], ["La", 0.4997, 0.8371, 0.6217], ["Ba", 0.1073, 0.5475, 0.6137], ["O", 0.4931, 0.0011, 0.5941], ["La", 0.9549, 0.1057, 0.7406], ["Ba", 0.0754, 0.8437, 0.8769]]}, "structure_after_r2scan": {"lattice_angstrom": [[9.567, 5.524, 0.0], [-9.567, 5.524, 0.0], [0.0, 0.0, 50.485]], "sites_fractional": [["Ga", 0.9815, 0.483, 0.5546], ["Ga", 0.1537, 0.8166, 0.5572], ["Ga", 0.0049, 0.0035, 0.5579], ["Ga", 0.1675, 0.3342, 0.5575], ["Ga", 0.3404, 0.6664, 0.5569], ["Ga", 0.3396, 0.1756, 0.5565], ["Ga", 0.5241, 0.5006, 0.5529], ["Ga", 0.6663, 0.8353, 0.5588], ["Ga", 0.4968, 0.0018, 0.5573], ["Ga", 0.6859, 0.3591, 0.5592], ["Ga", 0.8216, 0.6599, 0.5506], ["Ga", 0.8319, 0.1744, 0.552], ["N", 0.162, 0.6534, 0.5447], ["N", 0.3235, 0.994, 0.5453], ["N", 0.169, 0.1694, 0.5437], ["N", 0.3447, 0.4983, 0.5449], ["N", 0.5026, 0.8379, 0.5438], ["N", 0.5069, 0.3286, 0.5415], ["N", 0.6675, 0.6785, 0.5407], ["N", 0.8343, 0.0043, 0.5452], ["N", 0.6635, 0.1723, 0.5443], ["N", 0.8372, 0.5069, 0.5394], ["N", 0.994, 0.8301, 0.5437], ["N", 0.0033, 0.3316, 0.5417], ["Ga", 0.1662, 0.6647, 0.5053], ["Ga", 0.3319, 0.9994, 0.5057], ["Ga", 0.1673, 0.1675, 0.5052], ["Ga", 0.3346, 0.4995, 0.5054], ["Ga", 0.5009, 0.8343, 0.5053], ["Ga", 0.5007, 0.3316, 0.504], ["Ga", 0.666, 0.6687, 0.5029], ["Ga", 0.8332, 0.9993, 0.5053], ["Ga", 0.6644, 0.1676, 0.505], ["Ga", 0.833, 0.4994, 0.5023], ["Ga", 0.0004, 0.834, 0.5046], ["Ga", 0.0016, 0.3336, 0.5035], ["N", 0.0, 0.5, 0.4916], ["N", 0.1667, 0.8333, 0.4916], ["N", 0.0, 0.0, 0.4916], ["N", 0.1667, 0.3333, 0.4916], ["N", 0.3333, 0.6667, 0.4916], ["N", 0.3333, 0.1667, 0.4916], ["N", 0.5, 0.5, 0.4916], ["N", 0.6667, 0.8333, 0.4916], ["N", 0.5, 0.0, 0.4916], ["N", 0.6667, 0.3333, 0.4916], ["N", 0.8333, 0.6667, 0.4916], ["N", 0.8333, 0.1667, 0.4916], ["Ga", 0.0, 0.5, 0.4529], ["Ga", 0.1667, 0.8333, 0.4529], ["Ga", 0.0, 0.0, 0.4529], ["Ga", 0.1667, 0.3333, 0.4529], ["Ga", 0.3333, 0.6667, 0.4529], ["Ga", 0.3333, 0.1667, 0.4529], ["Ga", 0.5, 0.5, 0.4529], ["Ga", 0.6667, 0.8333, 0.4529], ["Ga", 0.5, 0.0, 0.4529], ["Ga", 0.6667, 0.3333, 0.4529], ["Ga", 0.8333, 0.6667, 0.4529], ["Ga", 0.8333, 0.1667, 0.4529], ["N", 0.1667, 0.6667, 0.4402], ["N", 0.3333, 1.0, 0.4402], ["N", 0.1667, 0.1667, 0.4402], ["N", 0.3333, 0.5, 0.4402], ["N", 0.5, 0.8333, 0.4402], ["N", 0.5, 0.3333, 0.4402], ["N", 0.6667, 0.6667, 0.4402], ["N", 0.8333, 1.0, 0.4402], ["N", 0.6667, 0.1667, 0.4402], ["N", 0.8333, 0.5, 0.4402], ["N", 0.0, 0.8333, 0.4402], ["N", 1.0, 0.3333, 0.4402], ["Ga", 0.1667, 0.6667, 0.4014], ["Ga", 0.3333, 1.0, 0.4014], ["Ga", 0.1667, 0.1667, 0.4014], ["Ga", 0.3333, 0.5, 0.4014], ["Ga", 0.5, 0.8333, 0.4014], ["Ga", 0.5, 0.3333, 0.4014], ["Ga", 0.6667, 0.6667, 0.4014], ["Ga", 0.8333, 1.0, 0.4014], ["Ga", 0.6667, 0.1667, 0.4014], ["Ga", 0.8333, 0.5, 0.4014], ["Ga", 0.0, 0.8333, 0.4014], ["Ga", 1.0, 0.3333, 0.4014], ["N", 0.0, 0.5, 0.3887], ["N", 0.1667, 0.8333, 0.3887], ["N", 0.0, 0.0, 0.3887], ["N", 0.1667, 0.3333, 0.3887], ["N", 0.3333, 0.6667, 0.3887], ["N", 0.3333, 0.1667, 0.3887], ["N", 0.5, 0.5, 0.3887], ["N", 0.6667, 0.8333, 0.3887], ["N", 0.5, 0.0, 0.3887], ["N", 0.6667, 0.3333, 0.3887], ["N", 0.8333, 0.6667, 0.3887], ["N", 0.8333, 0.1667, 0.3887], ["Ga", 0.0, 0.5, 0.35], ["Ga", 0.1667, 0.8333, 0.35], ["Ga", 0.0, 0.0, 0.35], ["Ga", 0.1667, 0.3333, 0.35], ["Ga", 0.3333, 0.6667, 0.35], ["Ga", 0.3333, 0.1667, 0.35], ["Ga", 0.5, 0.5, 0.35], ["Ga", 0.6667, 0.8333, 0.35], ["Ga", 0.5, 0.0, 0.35], ["Ga", 0.6667, 0.3333, 0.35], ["Ga", 0.8333, 0.6667, 0.35], ["Ga", 0.8333, 0.1667, 0.35], ["N", 0.1667, 0.6667, 0.3373], ["N", 0.3333, 1.0, 0.3373], ["N", 0.1667, 0.1667, 0.3373], ["N", 0.3333, 0.5, 0.3373], ["N", 0.5, 0.8333, 0.3373], ["N", 0.5, 0.3333, 0.3373], ["N", 0.6667, 0.6667, 0.3373], ["N", 0.8333, 1.0, 0.3373], ["N", 0.6667, 0.1667, 0.3373], ["N", 0.8333, 0.5, 0.3373], ["N", 0.0, 0.8333, 0.3373], ["N", 1.0, 0.3333, 0.3373], ["H", 0.3333, 1.0, 0.3171], ["H", 0.1667, 0.1667, 0.3171], ["H", 0.3333, 0.5, 0.3171], ["H", 0.5, 0.8333, 0.3171], ["H", 0.6667, 0.6667, 0.3171], ["H", 0.6667, 0.1667, 0.3171], ["H", 0.8333, 0.5, 0.3171], ["H", 0.0, 0.8333, 0.3171], ["H", 1.0, 0.3333, 0.3171], ["Ga", 0.9888, 0.4866, 0.9994], ["Ga", 0.1665, 0.834, 0.9991], ["Ga", 0.004, 0.0137, 0.9994], ["Ga", 0.1661, 0.3289, 0.0096], ["Ga", 0.3153, 0.6551, 0.9993], ["Ga", 0.3362, 0.1696, 0.9991], ["Ga", 0.5019, 0.5044, 0.9977], ["Ga", 0.6726, 0.8327, 0.9988], ["Ga", 0.5009, 0.9991, 0.9975], ["Ga", 0.6648, 0.3403, 0.9982], ["Ga", 0.842, 0.6709, 0.9978], ["Ga", 0.8372, 0.1664, 0.0046], ["N", 0.1543, 0.6599, 0.0127], ["N", 0.3375, 0.0015, 0.012], ["N", 0.1716, 0.1659, 0.015], ["N", 0.3332, 0.4994, 0.0131], ["N", 0.4959, 0.8265, 0.0101], ["N", 0.4992, 0.3376, 0.0123], ["N", 0.6713, 0.6671, 0.0117], ["N", 0.831, 0.9985, 0.0138], ["N", 0.6687, 0.1693, 0.0109], ["N", 0.8318, 0.5004, 0.0127], ["N", 0.003, 0.8434, 0.0115], ["N", 0.0003, 0.3307, 0.0151], ["Ga", 0.1647, 0.6661, 0.051], ["Ga", 0.3338, 0.0001, 0.0506], ["Ga", 0.1675, 0.1636, 0.0529], ["Ga", 0.337, 0.503, 0.0521], ["Ga", 0.4997, 0.8328, 0.0499], ["Ga", 0.4998, 0.3342, 0.0506], ["Ga", 0.668, 0.6665, 0.0504], ["Ga", 0.8328, 0.9982, 0.0521], ["Ga", 0.6649, 0.1672, 0.0509], ["Ga", 0.8326, 0.5006, 0.0508], ["Ga", 0.0001, 0.834, 0.0504], ["Ga", 0.9988, 0.3344, 0.0536], ["N", 0.0, 0.5, 0.0641], ["N", 0.1667, 0.8333, 0.0641], ["N", 0.0, 0.0, 0.0641], ["N", 0.1667, 0.3333, 0.0641], ["N", 0.3333, 0.6667, 0.0641], ["N", 0.3333, 0.1667, 0.0641], ["N", 0.5, 0.5, 0.0641], ["N", 0.6667, 0.8333, 0.0641], ["N", 0.5, 0.0, 0.0641], ["N", 0.6667, 0.3333, 0.0641], ["N", 0.8333, 0.6667, 0.0641], ["N", 0.8333, 0.1667, 0.0641], ["Ga", 0.0, 0.5, 0.1029], ["Ga", 0.1667, 0.8333, 0.1029], ["Ga", 0.0, 0.0, 0.1029], ["Ga", 0.1667, 0.3333, 0.1029], ["Ga", 0.3333, 0.6667, 0.1029], ["Ga", 0.3333, 0.1667, 0.1029], ["Ga", 0.5, 0.5, 0.1029], ["Ga", 0.6667, 0.8333, 0.1029], ["Ga", 0.5, 0.0, 0.1029], ["Ga", 0.6667, 0.3333, 0.1029], ["Ga", 0.8333, 0.6667, 0.1029], ["Ga", 0.8333, 0.1667, 0.1029], ["N", 0.1667, 0.6667, 0.1156], ["N", 0.3333, 1.0, 0.1156], ["N", 0.1667, 0.1667, 0.1156], ["N", 0.3333, 0.5, 0.1156], ["N", 0.5, 0.8333, 0.1156], ["N", 0.5, 0.3333, 0.1156], ["N", 0.6667, 0.6667, 0.1156], ["N", 0.8333, 1.0, 0.1156], ["N", 0.6667, 0.1667, 0.1156], ["N", 0.8333, 0.5, 0.1156], ["N", 0.0, 0.8333, 0.1156], ["N", 1.0, 0.3333, 0.1156], ["Ga", 0.1667, 0.6667, 0.1543], ["Ga", 0.3333, 1.0, 0.1543], ["Ga", 0.1667, 0.1667, 0.1543], ["Ga", 0.3333, 0.5, 0.1543], ["Ga", 0.5, 0.8333, 0.1543], ["Ga", 0.5, 0.3333, 0.1543], ["Ga", 0.6667, 0.6667, 0.1543], ["Ga", 0.8333, 1.0, 0.1543], ["Ga", 0.6667, 0.1667, 0.1543], ["Ga", 0.8333, 0.5, 0.1543], ["Ga", 0.0, 0.8333, 0.1543], ["Ga", 1.0, 0.3333, 0.1543], ["N", 0.0, 0.5, 0.167], ["N", 0.1667, 0.8333, 0.167], ["N", 0.0, 0.0, 0.167], ["N", 0.1667, 0.3333, 0.167], ["N", 0.3333, 0.6667, 0.167], ["N", 0.3333, 0.1667, 0.167], ["N", 0.5, 0.5, 0.167], ["N", 0.6667, 0.8333, 0.167], ["N", 0.5, 0.0, 0.167], ["N", 0.6667, 0.3333, 0.167], ["N", 0.8333, 0.6667, 0.167], ["N", 0.8333, 0.1667, 0.167], ["Ga", 0.0, 0.5, 0.2058], ["Ga", 0.1667, 0.8333, 0.2058], ["Ga", 0.0, 0.0, 0.2058], ["Ga", 0.1667, 0.3333, 0.2058], ["Ga", 0.3333, 0.6667, 0.2058], ["Ga", 0.3333, 0.1667, 0.2058], ["Ga", 0.5, 0.5, 0.2058], ["Ga", 0.6667, 0.8333, 0.2058], ["Ga", 0.5, 0.0, 0.2058], ["Ga", 0.6667, 0.3333, 0.2058], ["Ga", 0.8333, 0.6667, 0.2058], ["Ga", 0.8333, 0.1667, 0.2058], ["N", 0.1667, 0.6667, 0.2185], ["N", 0.3333, 1.0, 0.2185], ["N", 0.1667, 0.1667, 0.2185], ["N", 0.3333, 0.5, 0.2185], ["N", 0.5, 0.8333, 0.2185], ["N", 0.5, 0.3333, 0.2185], ["N", 0.6667, 0.6667, 0.2185], ["N", 0.8333, 1.0, 0.2185], ["N", 0.6667, 0.1667, 0.2185], ["N", 0.8333, 0.5, 0.2185], ["N", 0.0, 0.8333, 0.2185], ["N", 1.0, 0.3333, 0.2185], ["H", 0.3333, 1.0, 0.2387], ["H", 0.1667, 0.1667, 0.2387], ["H", 0.3333, 0.5, 0.2387], ["H", 0.5, 0.8333, 0.2387], ["H", 0.6667, 0.6667, 0.2387], ["H", 0.6667, 0.1667, 0.2387], ["H", 0.8333, 0.5, 0.2387], ["H", 0.0, 0.8333, 0.2387], ["H", 1.0, 0.3333, 0.2387], ["O", 0.5521, 0.4646, 0.8927], ["O", 0.5536, 0.543, 0.7085], ["Ba", 0.0126, 0.439, 0.8203], ["O", 0.7024, 0.853, 0.9624], ["Ba", 0.62, 0.7052, 0.8724], ["O", 0.1975, 0.3909, 0.7299], ["La", 0.8929, 0.9683, 0.9322], ["O", 0.4289, 0.7816, 0.8425], ["O", 0.8893, 0.0317, 0.696], ["O", 0.5615, 0.6798, 0.7616], ["O", 0.8687, 0.7523, 0.7238], ["O", 0.9063, 0.2139, 0.849], ["La", 0.9869, 0.8931, 0.6845], ["O", 0.3693, 0.2169, 0.5923], ["O", 0.492, 0.5311, 0.9619], ["Ba", 0.3714, 0.1983, 0.6781], ["O", 0.5406, 0.8538, 0.6953], ["Ba", 0.7252, 0.2614, 0.7571], ["O", 0.5967, 0.4008, 0.7656], ["Ba", 0.4511, 0.2251, 0.8051], ["O", 0.6502, 0.2806, 0.6801], ["La", 0.2558, 0.0011, 0.6129], ["La", 0.6804, 0.5435, 0.9351], ["O", 0.8507, 0.3765, 0.5831], ["O", 0.7299, 0.0728, 0.6419], ["O", 0.6365, 0.6108, 0.8274], ["O", 0.7248, 0.0487, 0.7371], ["O", 0.3449, 0.9962, 0.7757], ["O", 0.1492, 0.3516, 0.5932], ["Ba", 0.4594, 0.8609, 0.757], ["O", 0.1138, 0.7751, 0.5931], ["O", 0.4829, 0.7803, 0.9019], ["O", 0.0425, 0.0393, 0.7662], ["La", 0.3272, 0.0148, 0.9368], ["La", 0.0579, 0.2766, 0.8826], ["Ba", 0.2321, 0.8165, 0.8141], ["O", 0.8882, 0.4345, 0.7256], ["O", 0.3561, 0.6719, 0.5927], ["O", 0.5209, 0.1442, 0.9065], ["Ba", 0.3003, 0.8356, 0.683], ["La", 0.2596, 0.6687, 0.8774], ["O", 0.8313, 0.7798, 0.903], ["La", 0.6819, 0.7924, 0.7221], ["Ba", 0.7795, 0.4932, 0.8661], ["O", 0.5141, 0.0027, 0.9609], ["Ba", 0.0194, 0.1572, 0.629], ["O", 0.2164, 0.4581, 0.8493], ["O", 0.6705, 0.8109, 0.5949], ["O", 0.1983, 0.8092, 0.9071], ["O", 0.8445, 0.1259, 0.9107], ["La", 0.7363, 0.2441, 0.9356], ["O", 0.4112, 0.0318, 0.647], ["Ba", 0.3317, 0.5277, 0.6853], ["O", 0.1005, 0.9841, 0.6456], ["La", 0.4223, 0.4439, 0.7509], ["O", 0.6457, 0.3473, 0.9625], ["La", 0.0566, 0.6124, 0.9383], ["La", 0.4103, 0.2357, 0.8779], ["O", 0.8644, 0.6661, 0.6644], ["O", 0.0273, 0.6854, 0.7784], ["La", 0.7619, 0.5106, 0.6996], ["La", 0.1339, 0.8939, 0.75], ["Ba", 0.7714, 0.6483, 0.7831], ["O", 0.2443, 0.0978, 0.843], ["O", 0.3119, 0.1725, 0.9638], ["Ba", 0.8677, 0.7531, 0.6146], ["O", 0.3268, 0.364, 0.7943], ["O", 0.2693, 0.632, 0.7886], ["O", 0.1411, 0.4793, 0.9082], ["O", 0.8267, 0.4594, 0.9151], ["O", 0.3215, 0.6815, 0.6475], ["La", 0.0987, 0.5399, 0.7516], ["O", 0.8706, 0.6719, 0.9622], ["Ba", 0.234, 0.3451, 0.945], ["La", 0.7063, 0.0863, 0.6873], ["O", 0.1815, 0.8279, 0.9635], ["O", 0.0074, 0.106, 0.9686], ["O", 0.2835, 0.3399, 0.6525], ["O", 0.0601, 0.6569, 0.8524], ["Ba", 0.0949, 0.1694, 0.8106], ["O", 0.9648, 0.305, 0.7748], ["O", 0.2361, 0.7524, 0.7309], ["O", 0.0234, 0.9967, 0.5933], ["O", 0.165, 0.1423, 0.904], ["La", 0.4079, 0.5835, 0.8161], ["O", 0.5868, 0.2523, 0.8498], ["O", 0.945, 0.4078, 0.9659], ["O", 0.197, 0.993, 0.7071], ["Ba", 0.6359, 0.0597, 0.8676], ["La", 0.4799, 0.7744, 0.9448], ["Ba", 0.3983, 0.4545, 0.6113], ["O", 0.2714, 0.6143, 0.964], ["Ba", 0.6482, 0.2368, 0.6252], ["O", 0.6648, 0.5097, 0.5802], ["La", 0.5197, 0.8579, 0.6219], ["Ba", 0.1266, 0.5641, 0.6145], ["O", 0.4965, 0.0096, 0.5936], ["La", 0.988, 0.1686, 0.7393], ["Ba", 0.0687, 0.8838, 0.8756]]}, "definitions": "The barrier for holes is the channel's valence edge less the insulator's, and that for electrons is the insulator's conduction edge less the channel's. By our own rule, the glass's valence edge passes over one filled level for every 20 anions, which in oxides usually puts it 0.2 to 0.7 eV under the highest, and with nitrogen can put it further. Its conduction edge passes over up to as many empty levels that are spread over fewer than ten atoms.", "run_times": ["r²SCAN and HSE06 on the channel's crystal (4 atoms): 11 s on 16 vCPUs (Intel Xeon).", "melt, quench and vibrations of the glass with PET-MAD, 6 runs (90 atoms): 2,168 to 2,321 s each on 4 vCPUs (AMD EPYC).", "r²SCAN relaxation of the glass in the DFT code, 6 runs (90 atoms): 273 to 904 s each on 16 vCPUs (AMD EPYC, Intel Xeon).", "levels of the glass in the DFT code, once with HSE06 and twice with dielectric-dependent PBE0, 6 runs (90 atoms): 292 to 607 s each on 16 vCPUs (AMD EPYC, Intel Xeon).", "melt and quench of the insulator on the channel with PET-MAD, 10 runs (267 atoms): 807 to 1,455 s each on 16 vCPUs (AMD EPYC).", "r²SCAN relaxation of the stack in the DFT code, 10 runs (357 atoms): 957 to 1,558 s each on 16 vCPUs (Intel Xeon)."]}